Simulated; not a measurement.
{"formula": "C19H24Cl2N2O9", "space_group": "P1", "property": "Bader charges", "method": {"name": "r²SCAN+rVV10, with Bader's analysis of the density", "program": "our DFT code", "known_error": "In our tests on over 100 crystals, our DFT code's and VASP's mean charges of an element differed by 0.01 e in the median, and by about 0.3 e at most, in perchlorates, where our DFT code's match a calculation with all the electrons."}, "notes": ["Sites are numbered by element in the order of the structure's list, and are given only where an element's atoms differ by 0.05 e or more.", "A Bader charge is not an oxidation state: in a salt it's usually smaller, and in an alloy it also counts how the atoms share the space.", "Our own script averages the atoms' charges, and gives any maximum of the density on a bond between two like atoms of a non-metal or metalloid to those atoms.", "The remaining notes are on the crystal's structure and ground state.", "In a crystal of molecules, the gap in r²SCAN+rVV10 was typically 35 to 45% narrower than by G₀W₀ in our tests."], "structure": {"cell": {"a": 6.326, "b": 7.658, "c": 11.16, "alpha": 88.3, "beta": 76.46, "gamma": 83.81}, "sites": [["C", "1a", 0, 0, 0], ["C", "1a", -0.0044, 0.1447, 0.9224], ["C", "1a", 0.0781, 0.0919, 0.4878], ["C", "1a", 0.2319, 0.9988, 0.4057], ["C", "1a", 0.3636, 0.6786, 0.3595], ["C", "1a", 0.3694, 0.8409, 0.4375], ["C", "1a", 0.4469, 0.7851, 0.8259], ["C", "1a", 0.446, 0.9384, 0.7531], ["C", "1a", 0.581, 0.7599, 0.9066], ["C", "1a", 0.5825, 0.0641, 0.7591], ["C", "1a", 0.611, 0.8739, 0.4214], ["C", "1a", 0.6658, 0.7793, 0.2034], ["C", "1a", 0.7132, 0.9183, 0.2871], ["C", "1a", 0.7227, 0.8861, 0.9169], ["C", "1a", 0.7225, 0.0373, 0.84], ["C", "1a", 0.7375, 0.5602, 0.3665], ["C", "1a", 0.7351, 0.7062, 0.4583], ["C", "1a", 0.8567, 0.7245, 0.0933], ["C", "1a", 0.863, 0.872, 0.9996], ["H", "1a", -0.0116, 0.2099, 0.4617], ["H", "1a", 0.038, 0.0533, 0.5842], ["H", "1a", 0.112, 0.9898, 0.0601], ["H", "1a", 0.0967, 0.2505, 0.9202], ["H", "1a", 0.1455, 0.6013, 0.083], ["H", "1a", 0.2652, 0.0402, 0.3096], ["H", "1a", 0.2572, 0.7044, 0.2955], ["H", "1a", 0.3133, 0.5663, 0.4173], ["H", "1a", 0.3058, 0.8068, 0.5338], ["H", "1a", 0.34, 0.6864, 0.8191], ["H", "1a", 0.3351, 0.9574, 0.692], ["H", "1a", 0.5251, 0.8272, 0.166], ["H", "1a", 0.58, 0.6403, 0.9608], ["H", "1a", 0.5829, 0.5226, 0.2261], ["H", "1a", 0.5822, 0.1835, 0.7042], ["H", "1a", 0.6209, 0.982, 0.4809], ["H", "1a", 0.6485, 0.0477, 0.2605], ["H", "1a", 0.6583, 0.6666, 0.5517], ["H", "1a", 0.6717, 0.4431, 0.412], ["H", "1a", 0.8249, 0.6045, 0.0528], ["H", "1a", 0.8594, 0.2689, 0.7904], ["H", "1a", 0.8892, 0.919, 0.2758], ["H", "1a", 0.8985, 0.5238, 0.3077], ["H", "1a", 0.9016, 0.7305, 0.4586], ["O", "1a", 0.0064, 0.7233, 0.6738], ["O", "1a", 0.0538, 0.6955, 0.1328], ["O", "1a", 0.0437, 0.5206, 0.8342], ["O", "1a", 0.2583, 0.3579, 0.2326], ["O", "1a", 0.2685, 0.4742, 0.6333], ["O", "1a", 0.3137, 0.4037, 0.0166], ["O", "1a", 0.4064, 0.1224, 0.0943], ["O", "1a", 0.6169, 0.3553, 0.1088], ["O", "1a", 0.8897, 0.439, 0.6733], ["N", "1a", 0.5893, 0.6244, 0.2832], ["N", "1a", 0.8601, 0.1602, 0.8473], ["Cl", "1a", 0.0538, 0.5406, 0.7031], ["Cl", "1a", 0.3967, 0.3083, 0.1138]], "relaxed_in": "r²SCAN+rVV10", "starting_structure": "a measured one from the Crystallography Open Database"}, "values": {"mean_charges_e": {"C": 0.12, "H": 0.13, "O": -1.06, "N": -1.21, "Cl": 3.29}, "charges_of_unlike_sites_e": {"C1": 0.03, "C2": 0.52, "C3": -0.07, "C4": -0.08, "C5": 0.24, "C6": 0.03, "C7": -0.01, "C8": -0.02, "C9": -0.01, "C10": 0.0, "C11": 0.05, "C12": 0.26, "C13": 0.0, "C14": 0.05, "C15": 0.46, "C16": 0.24, "C17": 0.01, "C18": 0.57, "C19": -0.02, "H1": 0.05, "H2": 0.04, "H3": 0.13, "H4": 0.18, "H5": 0.62, "H6": 0.05, "H7": 0.07, "H8": 0.09, "H9": 0.06, "H10": 0.11, "H11": 0.07, "H12": 0.07, "H13": 0.08, "H14": 0.49, "H15": 0.1, "H16": 0.03, "H17": 0.04, "H18": 0.05, "H19": 0.05, "H20": 0.08, "H21": 0.53, "H22": 0.04, "H23": 0.1, "H24": 0.04, "O1": -1.06, "O2": -1.18, "O3": -1.05, "O4": -1.05, "O5": -1.05, "O6": -1.03, "O7": -1.07, "O8": -1.04, "O9": -1.03, "N1": -1.06, "N2": -1.36}, "mean_basin_volumes_Å3": {"C": 9.3, "H": 5.7, "O": 16.8, "N": 11.2, "Cl": 5.5}}, "ground_state": {"method": "r²SCAN+rVV10", "program": "our DFT code", "energy_above_hull_meV_per_atom": 503, "magnetic_order": "none"}, "notes_on_the_results": {"notes": ["The basins leave out 5% of the cell, where the density is under 0.001 electrons per bohr³.", "The remaining notes are on the crystal's structure and ground state.", "Its volume ends 7% smaller than in the measured structure from which it began. The calculation leaves out thermal and zero-point expansion."]}, "run_times": {"this_property": ["Our DFT code, r²SCAN+rVV10 single point with Bader charges (56 atoms, 84 k-points): 49 s on 16 vCPUs (AMD EPYC)."]}}